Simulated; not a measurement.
{"formula": "LiFeF3", "space_group": "P2_1/m", "property": "effective masses", "method": {"name": "r²SCAN+U without spin–orbit coupling or phonons, as the bare bands' conductivity masses, averaged over each edge's carriers at 300 K", "program": "The DFT code and BoltzTraP2 26.3.1"}, "notes": ["A carrier's mass is the harmonic mean over directions.", "The distance to the next band is the least at one k-point, among the states within 0.1 eV of the edge.", "The moments are held in their order, which a real crystal may have lost at 300 K. Another order, even of nearly the same energy, can halve or double a heavy mass.", "Values are capped at 50 mₑ. A heavier mass is only rough, and the interpolation's noise can make it far too light.", "These masses can depend strongly on the U, and with the same U two codes differed by a quarter in one of our tests. Real carriers in such a crystal may hop as small polarons, which are left out.", "Coordinates of k are in the reciprocal axes of the conventional cell.", "The remaining notes are on the crystal's structure and ground state.", "In our tests on five chlorides and bromides, the gap in r²SCAN with a U was up to 1.5 eV too narrow. We have tested no fluoride, whose gap may be several eV too narrow.", "r²SCAN+U can choose the wrong magnetic order, or give one to a crystal that really has none."], "caution": "Some of these results are doubtful; see the notes after them.", "values": {"electron_mass_mₑ": 0.95, "electron_masses_by_direction_mₑ": {"at 7° from a": 0.85, "along b": 0.92, "at 7° from the normal to the ab plane": 1.1}, "electron_density_of_states_mass_mₑ": 0.9, "effective_density_of_conduction_states_at_300_K_per_cm3": 2.1e+19, "conduction_bottom_at": "Γ", "distance_to_the_next_conduction_band_of_its_spin_eV": 0.48, "hole_mass_mₑ": 19, "hole_masses_by_direction_mₑ": {"along a": 6.8, "along b": "over 50", "along c": "over 50"}, "hole_density_of_states_mass_mₑ": 20, "effective_density_of_valence_states_at_300_K_per_cm3": 2.3e+21, "valence_top_at": "zone-boundary point k = (0, 0, 0.5)", "distance_to_the_next_valence_band_of_its_spin_eV": 1.56}, "structure": {"cell": {"a": 3.168, "b": 7.307, "c": 4.835, "beta": 90.69}, "sites": [["Li", "2e", 0.4968, 0.25, 0.5318], ["Fe", "2a", 0, 0, 0], ["F", "2e", 1.0028, 0.25, 0.7599], ["F", "4f", 0.4836, 0.0694, 0.248]], "relaxed_in": "r²SCAN+U (U = 2.5 eV on Fe)", "starting_structure": "a calculated one from the Materials Project"}, "ground_state": {"method": "r²SCAN+U", "program": "dft", "energy_above_hull_meV_per_atom": 44, "magnetic_order": "antiferromagnetic"}, "notes_on_the_results": {"notes": ["The valence band comes within 0.02 eV of its top at Γ too.", "Holes, whose edge lies at the zone-boundary point k = (0, 0, 0.5): 6.80 mₑ along a, 180 along b and 540 along c, with a harmonic mean of 19.4. Their band comes within 0.02 eV of that edge at Γ, where the gap counts as direct. Their density-of-states mass, with all bands and valleys, is 20.3 mₑ. At the edge's own wavevector, the next band of its spin lies 1.66 eV lower. Among the states within 0.1 eV of the edge, that vertical distance falls to about 1.56 eV.", "The remaining notes are on the crystal's structure and ground state.", "Another structure of this formula, one from the Materials Project in space group Cmc2_1, lies 20 meV per atom below the crystal."], "on_the_method": {"known_error": "We have no test on magnets or on bands as narrow as its holes', whose masses depend strongly on the functional and the U, and whose real carriers often hop as small polarons."}}, "run_times": {"this_property": ["r²SCAN+U single point with band energies, 5 runs (10 atoms, 336 k-points, spin-polarised): from 13 s (bands at 320 k-points) to 19 s (bands at 212 k-points) on 16 vCPUs (Intel Xeon), summing to 85 s.", "BoltzTraP2, band interpolation and Boltzmann transport (10 atoms, 4 bands, 691 irreducible k-points): 11 s on 4 vCPUs (AMD EPYC).", "Together these used 23 vCPU-minutes."]}}